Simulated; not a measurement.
{"formula": "K2SrZn2H8", "space_group": "R-3m", "property": "Bader charges", "method": {"name": "r²SCAN, with Bader's analysis of the density", "program": "our DFT code", "known_error": "In our tests on over 100 crystals, our DFT code's and VASP's mean charges of an element differed by 0.01 e in the median, and by about 0.3 e at most, in perchlorates, where our DFT code's match a calculation with all the electrons."}, "notes": ["A Bader charge is not an oxidation state: in a salt it's usually smaller, and in an alloy it also counts how the atoms share the space.", "Our own script averages the atoms' charges, and gives any maximum of the density on a bond between two like atoms of a non-metal or metalloid to those atoms.", "The remaining notes are on the crystal's structure and ground state.", "The gap in r²SCAN is typically 20 to 30% too narrow, by our tests."], "structure": {"cell": {"a": 5.408, "c": 21.438}, "sites": [["K", "6c", 0, 0, 0.2032], ["Sr", "3a", 0, 0, 0], ["Zn", "6c", 0, 0, 0.4019], ["H", "6c", 0, 0, 0.3258], ["H", "18h", 0.1654, 0.8346, 0.573]], "relaxed_in": "r²SCAN", "starting_structure": "a calculated one, made by putting other elements into a structure from the Materials Project or the Crystallography Open Database and relaxing it with the learned potential PET-OMat"}, "values": {"mean_charges_e": {"K": 0.81, "Sr": 1.58, "Zn": 0.62, "H": -0.55}, "mean_basin_volumes_Å3": {"K": 19.9, "Sr": 19.8, "Zn": 16.1, "H": 11.1}}, "ground_state": {"method": "r²SCAN", "program": "our DFT code", "energy_above_hull_meV_per_atom": 10, "magnetic_order": "none"}, "run_times": {"this_property": ["Our DFT code, r²SCAN single point with Bader charges (13 atoms, 245 k-points): 13 s on 4 vCPUs (Intel Xeon)."]}}